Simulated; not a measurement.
{"formula": "C12H13BrO2", "space_group": "C2", "property": "relaxed structure and formation energy", "method": {"name": "r²SCAN+rVV10", "program": "dft", "known_error": "On molecular and organic crystals with hydrogen in our tests, none with a Hubbard U, it put 14 formation energies 0.1 eV per atom below their measured enthalpies, and made volumes 5% too small, on average. Its competing phases and elements may have used any of our builds. Put on one zero, their energies agreed within 0.13 meV per atom in nine of ten, but about one magnetic run in fifty ended in another state."}, "notes": ["The hull is built from a list of measured and predicted phases of these elements, in the same method. Most of those were relaxed by a learned potential and then loosely by DFT, which in a few left the potential's cell as it was.", "The formation energy leaves out zero-point energy, which matters with so much hydrogen.", "The cohesive energy is relative to free atoms, and not to free molecules.", "An organic compound can lie far above the hull and still keep, since its bonds change only over high barriers.", "The groups are judged by their atoms' distances, and leave out bonds to metals.", "A label such as C1 counts that element's sites, in the structure's order.", "The formation energy is relative to graphite, H₂ molecules, O₂ molecules and solid Br₂.", "Our list of phases has no other structure of this formula, so none was compared.", "In a crystal of molecules, the gap in r²SCAN+rVV10 was typically 35 to 45% narrower than by G₀W₀ in our tests."], "values": {"formation_energy_eV_per_atom": -0.186, "energy_above_hull_meV_per_atom": 172, "cohesive_energy_eV_per_atom": 4.83, "band_gap_eV": 4.25, "gap_is_direct": false, "least_direct_gap_eV": 4.27, "density_g_per_cm3": 1.68, "volume_Å3_per_atom": 9.48, "magnetic_order": "none", "covalent_groups_of_non_metals_per_formula_unit": {"C12H13BrO2": 1}, "dimensions_of_bonding": 0, "is_polar": true, "nearest_neighbours_Å": {"C–H": 1.08, "C–O": 1.21, "C–C": 1.39, "C–Br": 1.91}, "neighbours": {"C1, C2 and C3": "2 H at 1.09 to 1.10 Å (106 to 107° apart) and 2 C at 1.51 to 1.55 Å (C–C–C 114 to 115°)", "C4, C5, C11 and C12": "1 H at 1.08 Å and 2 C at 1.39 to 1.40 Å (C–C–C 118 to 122°)", "C6": "1 H at 1.10 Å and 3 C (1 at 1.51, 1 at 1.52 and 1 at 1.55 Å)", "C7": "3 C (1 at 1.39, 1 at 1.40 and 1 at 1.51 Å)", "C8": "2 C at 1.39 Å (122° apart) and 1 Br at 1.91 Å", "C9": "2 H at 1.09 Å (108° apart), 1 O at 1.46 Å and 1 C at 1.51 Å (O–C–C 112°)", "C10": "2 O at 1.21 and 1.33 Å (118° apart) and 1 C at 1.52 Å", "H1, H2, H3, H4, H5, H6, H7, H8, H9, H10, H11, H12 and H13": "1 C at 1.08 to 1.10 Å", "O1": "2 C at 1.33 and 1.46 Å (123° apart)", "O2": "1 C at 1.21 Å", "Br": "1 C at 1.91 Å"}, "lowest_mixture_of_other_formulas": [{"formula": "CH4", "space_group": "I-43m", "share_of_atoms": 0.357, "formation_energy_eV_per_atom": -0.258, "structure_is_from": "the Materials Project"}, {"formula": "C", "share_of_atoms": 0.357}, {"formula": "(H3O)Br·2H2O", "space_group": "Cc", "share_of_atoms": 0.196, "formation_energy_eV_per_atom": -0.978, "structure_is_from": "the Materials Project"}, {"formula": "(H3O)Br", "space_group": "R3m", "share_of_atoms": 0.089, "formation_energy_eV_per_atom": -0.827, "structure_is_from": "the Materials Project"}], "energy_above_that_mixture_meV_per_atom": 172}, "structure": {"cell": {"a": 18.043, "b": 5.302, "c": 11.349, "beta": 102.22}, "sites": [["C", "4c", 0.0342, 0, 0.31], ["C", "4c", 0.0456, 0.8088, 0.2153], ["C", "4c", 0.0772, 0.94, 0.4374], ["C", "4c", 0.0999, 0.476, 0.0272], ["C", "4c", 0.1039, 0.4017, 0.9115], ["C", "4c", 0.1291, 0.7838, 0.2015], ["C", "4c", 0.134, 0.6992, 0.0767], ["C", "4c", 0.1427, 0.553, 0.845], ["C", "4c", 0.162, 0.9124, 0.4515], ["C", "4c", 0.1712, 0.6016, 0.2958], ["C", "4c", 0.1721, 0.8468, 0.0073], ["C", "4c", 0.1767, 0.7767, 0.8907], ["H", "4c", 0.0264, 0.0135, 0.6908], ["H", "4c", 0.0114, 0.8636, 0.1274], ["H", "4c", 0.024, 0.6241, 0.2352], ["H", "4c", 0.0521, 0.1862, 0.2844], ["H", "4c", 0.0555, 0.7667, 0.4703], ["H", "4c", 0.0675, 0.091, 0.4981], ["H", "4c", 0.0702, 0.3566, 0.0797], ["H", "4c", 0.0782, 0.2271, 0.8741], ["H", "4c", 0.156, 0.9695, 0.2178], ["H", "4c", 0.1868, 0.0596, 0.4047], ["H", "4c", 0.1904, 0.9145, 0.5461], ["H", "4c", 0.1989, 1.0207, 0.0443], ["H", "4c", 0.2077, 0.8909, 0.8382], ["O", "4c", 0.1825, 0.6657, 0.4119], ["O", "4c", 0.193, 0.3951, 0.2714], ["Br", "4c", 0.1507, 0.4467, 0.6877]], "relaxed_in": "r²SCAN+rVV10", "before_relaxation": {"source": "a measured one from the Crystallography Open Database", "space_group": "C2", "cell": {"a": 18.482, "b": 5.461, "c": 11.513, "beta": 101.62}, "sites": [["C", "4c", 0.0401, 0, 0.3088], ["C", "4c", 0.0508, 0.8164, 0.2139], ["C", "4c", 0.081, 0.9378, 0.4326], ["C", "4c", 0.1009, 0.4853, 0.0272], ["C", "4c", 0.104, 0.4145, 0.9144], ["C", "4c", 0.1306, 0.7842, 0.1989], ["C", "4c", 0.135, 0.6994, 0.0753], ["C", "4c", 0.1412, 0.5564, 0.8469], ["C", "4c", 0.1638, 0.9121, 0.4452], ["C", "4c", 0.1718, 0.6098, 0.2911], ["C", "4c", 0.1717, 0.8373, 0.0053], ["C", "4c", 0.1754, 0.7687, 0.8906], ["H", "4c", 0.0122, 0.0114, 0.6908], ["H", "4c", 0.0211, 0.8683, 0.1386], ["H", "4c", 0.0322, 0.6586, 0.2331], ["H", "4c", 0.0563, 0.1598, 0.2875], ["H", "4c", 0.0616, 0.7853, 0.4568], ["H", "4c", 0.0713, 0.0646, 0.4864], ["H", "4c", 0.0756, 0.3888, 0.0723], ["H", "4c", 0.0811, 0.2704, 0.8834], ["H", "4c", 0.1549, 0.9441, 0.2117], ["H", "4c", 0.1818, 0.0375, 0.3985], ["H", "4c", 0.1877, 0.9355, 0.5276], ["H", "4c", 0.1949, 0.9813, 0.0359], ["H", "4c", 0.2003, 0.8645, 0.8447], ["O", "4c", 0.1829, 0.6707, 0.4057], ["O", "4c", 0.1924, 0.4097, 0.2679], ["Br", "4c", 0.1468, 0.4497, 0.6914]]}}, "measured": ["Measured at 293 K: a = 18.482 Å, b = 5.461 Å, c = 11.513 Å and β = 101.62° (Journal of the American Chemical Society, 2012; COD 4118786). The relaxed volume is 6.8% smaller. In the measured cell, the relaxed fractional coordinates put every atom but H within 0.12 Å of its measured place, and every H within 0.27 Å. A measured place of H is often rough, above all where it was found with X-rays, which hardly see H and put it too near the atom that it is bonded to."], "notes_on_the_results": {"notes": ["DFT reaches this structure both by itself and after a learned potential has taken the relaxation's first steps. No distortion of lower symmetry was looked for, except any that an order of spins or orbitals brings, so the crystal may be unstable against one.", "Its volume ends 7% smaller than in the measured structure from which it began. The calculation leaves out thermal and zero-point expansion.", "The strongest bonds, judged by their lengths, form separate C₁₂H₁₃O₂Br groups, and the shortest contact between those is H–H at 2.24 Å. Between atoms other than H it is C–O at 3.20 Å.", "No moments survive from a start with parallel spins.", "The band gap is indirect, from the zone-boundary point k = (0, 0, 0.5) to Γ. At their nearest, the two edges' k-points lie 0.28 Å⁻¹ apart. The least direct gap lies at the zone-boundary point k = (0, 0, 0.5). Here k is in the reciprocal axes of the conventional cell."]}, "run_times": {"relaxation_and_ground_state": ["The learned potential PET-MAD, first guess at the structure, which DFT may not use (56 atoms): 43 s on 4 vCPUs (AMD EPYC).", "r²SCAN+rVV10 single point, 2 runs (56 atoms, spin-polarised): 14 s (16 k-points) and 19 s (25 k-points) on 16 vCPUs (AMD EPYC).", "r²SCAN+rVV10 relaxation, 4 runs (56 atoms): from 16 s (12 k-points, 5 steps) to 31 s (80 k-points, 2 steps) on 16 vCPUs (AMD EPYC), summing to 98 s.", "r²SCAN+rVV10 single point with band energies, 2 runs (56 atoms, 25 k-points): 20 s (bands at 36 k-points) and 28 s (bands at 63 k-points) on 16 vCPUs (AMD EPYC).", "Together these used 51 vCPU-minutes."]}}